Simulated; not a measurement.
{"material": "amorphous Hf₅₄Zr₄₆ oxide", "family": "optical oxide films and glasses", "design": {"base": "Zr", "second": "Hf", "second_percent": 54, "third": null, "third_percent": 0, "fourth": null, "fourth_percent": 0}, "nominal_atomic_percent": {"Hf": 18.0, "O": 66.67, "Zr": 15.33}, "method": "One cell of this glass, which learned potentials quenched from the melt and DFT then relaxed. One cell's values scatter about the glass's. Springs kept the hot anions from pairing. So fast a quench leaves more disorder than a real glass has, and the composition may really crystallise or unmix. VASP then calculated the cells in r²SCAN+rVV10 at one k-point, without spin. A cell counts as relaxed if no force is over 0.15 eV/Å. A learned potential proposes how the ions follow a strain or a field, and directions in which it slides are pinned. That can leave one cell's modulus a fifth too high. The moduli are Voigt's averages, an upper bound. Neighbours are counted within 1.32 times the cation's usual distance to its three nearest anions, and their means are over the cations. The mean bond length averages each kind of bond's median. The formation energy is from the elements' crystals and molecules, whose runs had their own cutoff and k-meshes, with no correction. The electrons' responses are plain r²SCAN's. The spectrum is of independent electrons on a finer mesh, with the empty bands raised by HSE06's shift. Tauc's line is fitted where α is 30,000 to 200,000 per cm, and no gap is given where it ends well below the cells' lowest transitions. The index is at 633 nm, from ε∞ in a finite field, with that spectrum's dispersion.", "check_against_measurements": {"summary": "Against measurements on dense films and bulk glasses of oxides and oxynitrides, this method's mean error, and its root-mean-square error in a change, were: density 1% low and 5% (45 cases); Young's modulus 18% low and 21% (29 cases); index 1% high and 3% (34 cases); dielectric constant κ 3% low and 37% (76 cases); Tauc gap 13% low and 23% (31 cases, and 1 with no value). Over amorphous materials of all sorts, they were 1% high and 2% for 50 bond lengths, and 1% high and 13% for 53 coordination numbers. No formation energy or thermal conductivity was compared.", "properties": {"density": {"bar": "met", "least_change_taken_as_resolved": "12%"}, "Young's modulus": {"bar": "missed, with an error in a change of 21% (23% among films), against a bar of 11% and 64% for predicting no change", "least_change_taken_as_resolved": "26%"}, "refractive index": {"bar": "missed, with an error in a change of 4.1% among films, against a bar of 3.5% and 19% for predicting no change", "least_change_taken_as_resolved": "7%"}, "dielectric constant κ": {"bar": "missed, with an error in a change of 37% (45% among films), against a bar of 15% and 90% for predicting no change", "least_change_taken_as_resolved": "57%"}, "Tauc gap": {"bar": "missed, with an error in a change of 23%, against a bar of 9% and 39% for predicting no change", "least_change_taken_as_resolved": "26%"}, "mean bond length": {"bar": "missed, with an error in a change of 2.7% among films, against a bar of 2% and 22% for predicting no change", "least_change_taken_as_resolved": "4%"}, "mean coordination number": {"bar": "missed, with an error in a change of 13% (15% among films), against a bar of 10% and 69% for predicting no change", "least_change_taken_as_resolved": "17%"}}}, "known_limit": "In the comparison with measurements, five of nine films with much La or Zr had a calculated κ of 1.6 to 1.8 times the measured one, though two of LaLuO₃ had a third too little. So a rise in κ that comes from adding either may not be real.", "atoms_in_the_cell": {"Hf": 18, "O": 68, "Zr": 16}, "density_g_per_cm3": 7.646, "youngs_modulus_gpa": 148.413, "mean_coordination": 6.618, "mean_bond_length_angstrom": 2.115, "formation_energy_ev_per_atom": -3.699, "static_dielectric_constant": 21.837, "refractive_index": 2.147, "tauc_gap_ev": 5.176, "bulk_modulus_gpa": 142.36, "shear_modulus_gpa": 55.952, "electronic_dielectric_constant": 4.464, "hse06_gap_between_levels_at_gamma_ev": 4.937, "failures": [], "structure_from_the_learned_potential": {"cubic_cell_side_angstrom": 10.807, "positions_angstrom": {"Hf": [[1.367, 7.325, 4.506], [1.171, 3.607, 2.952], [2.08, 10.131, 6.452], [4.952, 2.893, 2.84], [10.168, 5.855, 1.361], [6.928, 6.208, 2.552], [2.264, 0.096, 3.508], [3.472, 7.548, 7.692], [2.39, 5.747, 10.291], [8.74, 7.754, 5.305], [7.806, 6.994, 9.905], [4.545, 8.239, 4.166], [9.485, 10.526, 8.095], [6.686, 1.791, 8.464], [8.81, 4.422, 8.218], [7.547, 10.182, 10.585], [2.048, 10.649, 9.558], [8.357, 2.718, 2.465]], "O": [[0.111, 3.024, 4.715], [3.046, 6.981, 0.995], [4.04, 1.035, 2.635], [0.82, 1.17, 10.541], [3.404, 9.723, 0.278], [7.755, 1.127, 1.286], [1.523, 1.756, 2.651], [4.928, 8.232, 6.351], [5.643, 1.114, 6.71], [0.846, 9.435, 4.692], [5.194, 3.545, 4.883], [3.568, 10.157, 5.102], [9.957, 4.395, 2.746], [0.496, 7.188, 2.602], [6.568, 1.707, 3.371], [7.463, 10.644, 7.999], [8.715, 9.679, 1.363], [3.239, 9.584, 8.138], [10.068, 2.786, 8.592], [8.313, 3.344, 4.446], [1.6, 3.976, 9.243], [2.058, 8.057, 6.337], [8.959, 8.762, 9.462], [5.155, 2.73, 0.844], [3.232, 3.886, 3.25], [4.074, 7.094, 9.549], [6.755, 4.206, 2.3], [0.545, 6.884, 0.021], [1.741, 6.72, 8.576], [6.034, 0.642, 9.99], [10.473, 6.84, 5.482], [3.848, 4.418, 10.08], [2.544, 3.469, 6.606], [6.894, 5.61, 8.66], [8.829, 9.208, 3.94], [7.301, 8.114, 6.704], [3.413, 1.353, 9.956], [5.968, 9.955, 1.319], [9.521, 9.314, 6.422], [1.179, 4.541, 1.033], [5.413, 7.586, 2.368], [5.177, 3.108, 8.505], [9.421, 6.44, 8.633], [9.542, 4.731, 10.504], [9.999, 2.437, 1.266], [0.791, 9.293, 10.512], [6.451, 8.477, 9.999], [4.296, 5.724, 6.872], [9.331, 0.886, 3.204], [1.935, 1.208, 7.843], [6.07, 6.543, 4.529], [8.59, 6.366, 3.671], [6.124, 9.523, 4.276], [3.323, 6.635, 4.507], [6.135, 6.092, 0.381], [0.843, 10.173, 2.159], [7.716, 0.389, 5.248], [9.975, 1.036, 6.663], [7.477, 3.217, 9.698], [9.179, 0.465, 9.975], [2.889, 8.831, 3.024], [8.413, 6.809, 1.058], [8.14, 5.603, 6.214], [1.31, 5.176, 4.472], [1.329, 0.882, 5.248], [7.688, 2.996, 7.107], [10.331, 4.363, 6.795], [0.609, 9.721, 8.133]], "Zr": [[0.089, 3.135, 10.354], [6.842, 2.316, 5.389], [10.177, 0.394, 1.113], [0.561, 2.584, 6.642], [4.818, 8.046, 0.448], [5.842, 4.264, 10.295], [3.404, 4.697, 5.222], [6.287, 10.018, 6.291], [0.061, 7.815, 9.045], [1.589, 8.401, 1.369], [4.642, 0.667, 0.655], [7.48, 10.496, 2.947], [9.764, 4.843, 4.897], [10.01, 10.718, 4.915], [6.276, 6.357, 6.547], [3.186, 2.887, 8.592]]}}, "structure_relaxed_by_dft": {"cubic_cell_side_angstrom": 10.775, "positions_angstrom": {"Hf": [[1.375, 7.317, 4.488], [1.165, 3.586, 2.934], [2.077, 10.105, 6.438], [4.937, 2.879, 2.839], [10.119, 5.877, 1.393], [6.905, 6.195, 2.534], [2.26, 0.095, 3.503], [3.455, 7.517, 7.678], [2.367, 5.715, 10.276], [8.694, 7.718, 5.285], [7.79, 6.984, 9.849], [4.534, 8.213, 4.165], [9.459, 10.494, 8.063], [6.678, 1.794, 8.447], [8.797, 4.416, 8.194], [7.521, 10.153, 10.548], [2.046, 10.619, 9.532], [8.329, 2.706, 2.446]], "O": [[0.121, 3.006, 4.69], [3.031, 6.946, 1.006], [4.03, 1.028, 2.646], [0.824, 1.181, 10.498], [3.369, 9.684, 0.289], [7.695, 1.123, 1.27], [1.513, 1.735, 2.612], [4.917, 8.188, 6.345], [5.625, 1.123, 6.702], [0.855, 9.419, 4.694], [5.19, 3.554, 4.866], [3.583, 10.104, 5.096], [9.923, 4.362, 2.718], [0.488, 7.179, 2.596], [6.55, 1.698, 3.367], [7.435, 10.609, 7.988], [8.697, 9.65, 1.35], [3.242, 9.546, 8.124], [10.029, 2.769, 8.557], [8.289, 3.345, 4.424], [1.584, 3.965, 9.199], [2.043, 8.022, 6.326], [8.933, 8.737, 9.422], [5.133, 2.714, 0.85], [3.212, 3.856, 3.239], [4.061, 7.053, 9.525], [6.731, 4.194, 2.27], [0.53, 6.877, 0.025], [1.732, 6.686, 8.557], [6.008, 0.645, 9.961], [10.441, 6.836, 5.448], [3.825, 4.392, 10.069], [2.537, 3.446, 6.589], [6.872, 5.589, 8.63], [8.807, 9.176, 3.918], [7.284, 8.086, 6.724], [3.402, 1.353, 9.941], [5.942, 9.903, 1.314], [9.486, 9.275, 6.399], [1.162, 4.539, 1.021], [5.383, 7.56, 2.37], [5.175, 3.11, 8.505], [9.394, 6.434, 8.574], [9.502, 4.743, 10.461], [9.953, 2.419, 1.244], [0.755, 9.294, 10.482], [6.426, 8.455, 9.95], [4.275, 5.694, 6.864], [9.29, 0.887, 3.185], [1.941, 1.186, 7.814], [6.105, 6.552, 4.518], [8.604, 6.344, 3.605], [6.124, 9.478, 4.275], [3.328, 6.605, 4.502], [6.105, 6.091, 0.385], [0.838, 10.132, 2.168], [7.697, 0.388, 5.25], [9.953, 1.028, 6.635], [7.472, 3.21, 9.687], [9.148, 0.471, 9.938], [2.856, 8.782, 3.044], [8.373, 6.815, 1.041], [8.127, 5.611, 6.17], [1.295, 5.168, 4.446], [1.358, 0.885, 5.227], [7.667, 3.011, 7.089], [10.311, 4.363, 6.772], [0.612, 9.693, 8.098]], "Zr": [[0.072, 3.141, 10.325], [6.835, 2.311, 5.377], [10.167, 0.382, 1.097], [0.568, 2.575, 6.625], [4.809, 7.998, 0.447], [5.827, 4.243, 10.286], [3.392, 4.672, 5.211], [6.25, 9.98, 6.294], [0.068, 7.793, 9.001], [1.586, 8.384, 1.348], [4.626, 0.654, 0.663], [7.453, 10.462, 2.932], [9.748, 4.832, 4.87], [9.967, 10.684, 4.887], [6.257, 6.331, 6.551], [3.182, 2.882, 8.575]]}}, "run_times": ["melt and quench on the learned potential PET-MAD-S 1.6, 6 runs (99 to 102 atoms): 3,356 to 9,513 s each on 4 vCPUs (AMD EPYC, Intel Xeon).", "r²SCAN+rVV10 relaxation in VASP, 6 runs (99 to 102 atoms): 248 to 521 s each on 16 vCPUs (AMD EPYC, Intel Xeon).", "r²SCAN response to a field in VASP, 4 runs (99 to 102 atoms): 916 to 1,454 s each on 16 vCPUs (Intel Xeon).", "r²SCAN+rVV10 force constants in VASP, 4 runs (99 to 102 atoms): 518 to 755 s each on 16 vCPUs (AMD EPYC, Intel Xeon).", "r²SCAN+rVV10 elastic constants in VASP, 6 runs (99 to 102 atoms): 840 to 8,031 s each on 16 vCPUs (AMD EPYC, Intel Xeon).", "HSE06 levels in VASP, 4 runs (99 to 102 atoms): 173 to 341 s each on 16 vCPUs (AMD EPYC, Intel Xeon).", "r²SCAN optical spectrum in VASP, 4 runs (99 to 102 atoms): 589 to 1,135 s each on 16 vCPUs (AMD EPYC, Intel Xeon)."]}